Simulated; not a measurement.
{"formula": "CaAlSiO4F", "space_group": "C2/c", "property": "point defect", "of": {"defect": "S on F's site"}, "method": {"name": "HSE06 supercell at one k-point, with the atoms held where r²SCAN left them after a search in PBEsol, and corrected for its size", "program": "VASP 6.6.1, with our DFT code for the band gap and the permittivities, and pydefect 0.10.1 for the correction", "known_error": "Only two deep acceptors' levels were checked, which were 0.06 and 0.13 eV deeper than measured."}, "notes": ["Charges from +3 to −1 were calculated, in a supercell of 80 atoms whose images lie 9.8 Å apart. There, at one mean-value k-point, away from Γ, VASP relaxed twelve defect structures with PBEsol, and then, with r²SCAN, the best at each charge that the defect held. A relaxation stops, often at its first step in the second functional, once it is predicted to gain under 4 meV more in the first or 8 meV in the second, and that gain is counted. One that runs out of steps may have up to 50 meV left. The size correction (after Kumagai and Oba) uses a static permittivity of 7.2 to 12.4 by axis.", "The remaining notes are on the crystal's structure and ground state.", "The gap in r²SCAN is typically 20 to 30% too narrow, by our tests."], "caution": "Some of these results are doubtful; see the notes after them.", "values": {"host_band_gap_eV": 7.27, "stable_charges": [3, 1, 0, -1], "further_charges_may_be_stable": true, "transition_levels": [{"charges": "+3/+1", "above_valence_band_eV": 1.8, "below_conduction_band_eV": 5.47}, {"charges": "+1/0", "above_valence_band_eV": 2.78, "below_conduction_band_eV": 4.49}, {"charges": "0/-1", "above_valence_band_eV": 2.81, "below_conduction_band_eV": 4.46}]}, "structure": {"cell": {"a": 6.445, "b": 8.503, "c": 6.923, "beta": 114.81}, "sites": [["Ca", "4e", 0, 0.3356, 0.25], ["Al", "4a", 0, 0, 0], ["Si", "4e", 0, 0.6855, 0.25], ["O", "8f", 0.0981, 0.2054, 0.6113], ["O", "8f", 0.196, 0.4345, 0.9075], ["F", "4e", 0, 0.0676, 0.25]], "relaxed_in": "r²SCAN", "starting_structure": "a measured one from the Crystallography Open Database"}, "ground_state": {"method": "r²SCAN", "program": "our DFT code", "energy_above_hull_meV_per_atom": 0, "magnetic_order": "none"}, "notes_on_the_results": {"notes": ["VASP then ran HSE06 on five of the defect's structures and on the perfect cell, with the atoms held. Those are the states that were stable in r²SCAN or might become so, and the hybrid hasn't tested any other charge. The valence-band top is the perfect cell's highest level, moved by r²SCAN's step from its k-point to the true top, and the gap of 7.3 eV is HSE06's by our DFT code.", "As the Fermi level rises through the gap, the defect's charge goes from +3 to +1, then 0, then −1. (+3/+1) lies 1.80 eV above the valence-band top and 5.47 eV below the conduction-band bottom. It takes more than one electron at once (negative U), and there the charge +2 lies 0.66 eV higher. (+1/0) lies 2.78 eV above the valence-band top and 4.49 eV below the conduction-band bottom. (0/−1) lies 2.81 eV above the valence-band top and 4.46 eV below the conduction-band bottom.", "Counting from the valence-band top, the study from r²SCAN's energies, in the same gap, has (+3/+1) at 1.75 eV; (+1/0) at 2.52 eV; (0/−1) at 2.91 eV.", "At a charge of −1, it has 2 Al at 2.13 to 2.16 Å, 3 Ca at 2.58 to 3.01 Å and 1 Si at 2.78 Å, where F had 2 Al at 1.82 Å and 1 Ca at 2.28 Å, and lies 0.9 Å off the site. At a charge of 0, with one unpaired electron and 70% of the atoms' spin on one S, it has 2 Al at 2.13 to 2.17 Å and 1 Ca at 2.48 Å, where F had 2 Al at 1.82 Å and 1 Ca at 2.28 Å, and lies 0.3 Å off the site, and one Ca atom has moved 0.9 Å off its site. At a charge of +1, it has 1 O at 1.71 Å, where F had 2 Al at 1.82 Å and 1 Ca at 2.28 Å (of which 1 Ca is now 2.52 Å away and 2 Al are now 2.13 to 2.32 Å away), and lies 0.6 Å off the site, and one Ca atom has moved 0.8 Å off its site. At a charge of +3, it has 2 O at 1.63 Å, where F had 2 Al at 1.82 Å and 1 Ca at 2.28 Å (of which 1 Ca is now 3.11 Å away and 2 Al are now 2.40 to 2.90 Å away), and lies 1.3 Å off the site, and one Al atom has moved 1.6 Å away from the defect's site.", "At a charge of +3, HSE06 leaves a force of 0.9 eV/Å, net of any in the perfect cell, on an atom, so that state might gain up to some tenths of an eV by relaxing.", "No charge more positive than +3 was calculated, though it may reach one, so a level may be missing. Only the nearest neighbours are listed, so longer bonds may be left out.", "The charge 0 is stable by only 0.02 eV, which is within this method's error, so it may not be stable at all. HSE06 often makes so wide a gap too narrow, by a few tenths of an eV or, in the widest, by over 2 eV, so levels may lie further from one edge or both than is given, and one just inside the true gap may be missed."]}, "run_times": {"this_property": ["Our DFT code, r²SCAN single point (16 atoms, 63 k-points): 8 s on 4 vCPUs (AMD EPYC).", "Our DFT code, HSE06 single point (16 atoms, 30 k-points): 19 s on 16 vCPUs (AMD EPYC).", "Our DFT code, r²SCAN single point with band energies (16 atoms, 135 k-points, bands at 4 k-points): 17 s on 4 vCPUs (AMD EPYC).", "Our DFT code, r²SCAN DFPT Γ-point phonons, permittivity and Born charges with their ground state (16 atoms, 63 k-points, further k-points of its own for the field's response): 32 s on 16 vCPUs (AMD EPYC).", "pydefect, finite-size charge corrections, 17 runs: 1 to 4 s each on 4 vCPUs, summing to 44 s.", "Its runs, timed or not, include those on the perfect crystal, and the semilocal search for the defect's structures."]}}